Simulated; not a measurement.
{"material": "amorphous SiO₂/largely crystalline HfO₂ with an oxide layer of 75% V and 25% W", "family": "dipole layers between amorphous silica and largely crystalline hafnia", "design": {"dopant": "W", "codopant": "V", "share": 75}, "added_cations_1e14_per_cm2": {"V": 5.44, "W": 1.81}, "method": "Learned potentials made this structure. NEP89 quenched the two films, and PET-MAD relaxed them, and then, with every mass set to 25 u, melted the middle of the stack at 5000 K, held it at 3200 K for 4.5 ps, cooled it to 1400 K in 9 ps and then to 100 K, and relaxed it. r²SCAN at 500 eV (PAW, Γ point, dipole correction) then relaxed it for up to 12 steps, towards 0.12 eV/Å. Atoms tagged 0 stayed where the potentials put them, and those tagged 2 moved as one body. The undoped stacks' and crystalline oxides' values were calculated beforehand in the DFT code, with the same PAW files. A threshold shift is the vacuum step of a blank, which is the same stack with a layer of HfO₂, less this stack's.", "check_against_measurements": "This method missed its check: for six elements, differences between mean shifts were 0.32 V off, where 0.25 was allowed and predicting no change gives 0.44. That supports a large change's direction, and not its size. The other quantities are unchecked. No measured shift was compared for V. No measured shift was compared for W.", "limits": "There is no silicon channel, gate metal or fixed charge, and the layer was put at the interface by hand. The potentials have no explicit long-range electrostatics. PET-MAD's energies favour large dipoles more than r²SCAN's do, so it probably exaggerates differences between layers. The slab's free faces can set its gap. The melt's height is fixed by an assumed volume for each oxide, which the added thickness mostly repeats.", "note": "This is one small glass. Its step scatters from glass to glass by 0.6 to 1.2 V, depending on the layer, so only the mean of many is a prediction. A state's shares are as the DFT code divides it among the atoms, and another division would give other shares.", "zero_of_the_shifts": "The blank only adds HfO₂ to HfO₂, which should shift nothing, yet its vacuum step lies 0.26 ± 0.05 V from that of the stack with no layer, for an unknown cause. So the zero of these shifts is unsure by about that much, and those from the blank were mostly more negative than the measured ones. This layer's mean shift is negative from the blank and positive from the stack with no layer, so the calculation doesn't show which way it moves a threshold.", "threshold_shift_of_all_cells_V": {"mean": -0.19, "standard_error": 0.072, "cells": 119, "mean_from_the_stack_with_no_layer": 0.081}, "r2SCAN": {"vacuum_step_hafnia_less_silica_eV": -1.212, "slab_gap_eV": 1.635, "highest_filled_state_shares": {"O": 0.95, "Si": 0.0, "Hf": 0.05, "V": 0.0, "W": 0.0}, "lowest_empty_state_shares": {"O": 0.25, "Si": 0.0, "Hf": 0.02, "V": 0.73, "W": 0.0}, "threshold_shift_V": -0.684, "largest_force_left_eV_per_angstrom": 0.091, "dopants": {"V": {"effective_coordination_number": 3.97, "oxygen_bond_angstrom": 1.722, "share_of_its_oxygens_on_Si": 0.14, "share_of_its_oxygens_on_Hf": 0.68}, "W": {"effective_coordination_number": 4.59, "oxygen_bond_angstrom": 1.835, "share_of_its_oxygens_on_Si": 0.0, "share_of_its_oxygens_on_Hf": 1.0}}, "Si_O_Si_bridges": 45, "oxygens_on_one_Si": 6, "O_O_bonds": 0}, "structure_from_the_learned_potentials": {"cell_angstrom": [10.5, 10.5, 30.0], "elements": "O O O O Si Si O Si Si Si Si O O Si O O O O Si O O O Si O O O Si Si O Si Si Si Si O O O O Si O O O Si O Si O O O O Si O O O O O O Si Si O Si O O O O O Si O O O O Si O O Hf O O O O O O O O O O O O O O Hf O Hf O Hf O O Hf O O O O O Hf Hf O Hf O O O O O Hf O Hf Hf Hf O Hf O Hf O Hf O O O O O O Hf Hf Hf O Hf O O O Hf Hf Hf O O O O Hf Hf O O O O O V O V O O W O O V O O V O V O O O O O O O W V O O", "tags": "11100110101111110100100100100100010101110111101110000011010011101010010111211112112221122211221212112121222222211222121212121112221211212112111211111111111111111111111111111", "positions_angstrom": [[1.392, 3.81, 11.032], [5.599, 6.901, 13.087], [0.694, 5.348, 13.064], [1.158, 9.436, 7.25], [10.282, 9.322, 8.056], [6.934, 6.21, 12.461], [1.889, 0.931, 9.534], [3.871, 9.848, 6.564], [0.607, 3.852, 12.474], [7.702, 5.45, 6.516], [3.438, 0.427, 9.359], [4.377, 7.241, 10.801], [1.28, 6.361, 10.708], [8.244, 8.667, 13.236], [6.985, 9.606, 12.912], [9.571, 3.435, 12.326], [6.388, 6.367, 6.317], [1.21, 10.35, 11.773], [8.786, 3.986, 8.909], [4.925, 8.612, 6.394], [10.215, 4.668, 9.244], [4.45, 1.598, 8.886], [5.206, 7.167, 7.077], [7.807, 1.553, 12.222], [5.641, 7.363, 8.642], [8.546, 9.056, 5.476], [4.264, 7.468, 12.404], [4.771, 2.083, 7.373], [7.656, 3.997, 5.781], [1.178, 4.955, 9.873], [1.164, 9.407, 5.638], [3.706, 4.853, 7.973], [9.131, 0.048, 5.879], [4.773, 4.992, 9.21], [3.899, 6.18, 7.037], [8.11, 3.314, 10.212], [9.299, 10.493, 7.509], [8.831, 2.393, 11.342], [10.44, 8.518, 16.294], [4.441, 8.286, 16.549], [9.624, 7.906, 7.596], [0.549, 9.482, 12.943], [2.988, 6.586, 12.844], [6.965, 0.686, 13.297], [3.997, 0.006, 10.811], [0.422, 7.996, 5.23], [9.949, 1.465, 10.596], [6.593, 5.864, 10.891], [5.389, 6.345, 9.893], [3.931, 3.467, 7.141], [6.352, 2.299, 7.24], [4.395, 0.877, 6.329], [0.125, 0.099, 5.173], [2.744, 9.601, 5.38], [3.923, 5.474, 16.286], [0.612, 0.374, 10.369], [9.46, 7.758, 5.96], [9.466, 9.646, 12.802], [7.792, 2.586, 6.587], [8.871, 6.288, 5.74], [8.151, 7.294, 12.394], [5.416, 0.964, 12.942], [7.308, 5.056, 13.535], [8.246, 1.367, 5.597], [4.174, 0.059, 12.42], [8.867, 2.793, 7.798], [1.225, 2.807, 13.535], [2.251, 5.004, 8.671], [7.91, 5.144, 8.121], [1.464, 6.556, 12.322], [3.472, 9.816, 8.152], [0.001, 9.557, 9.624], [8.147, 1.109, 16.733], [0.425, 5.778, 20.575], [1.341, 9.454, 24.824], [8.348, 8.396, 14.799], [5.566, 4.462, 19.86], [0.204, 2.707, 20.506], [0.776, 4.243, 15.943], [6.584, 5.956, 24.827], [4.654, 0.506, 16.457], [6.288, 5.126, 17.46], [1.656, 7.704, 23.008], [9.399, 9.459, 24.775], [9.395, 5.963, 24.782], [6.522, 6.806, 15.825], [3.279, 5.952, 21.146], [5.436, 0.706, 24.396], [4.186, 4.213, 22.814], [8.028, 5.959, 23.305], [2.036, 7.882, 19.579], [3.983, 7.742, 20.518], [4.186, 0.706, 22.81], [6.911, 4.208, 23.012], [7.165, 4.864, 15.503], [6.91, 0.707, 23.011], [3.285, 9.489, 21.223], [4.142, 5.966, 24.773], [4.644, 6.652, 18.677], [4.327, 3.24, 17.758], [5.44, 4.208, 24.399], [4.319, 0.662, 20.676], [6.91, 7.708, 23.014], [3.883, 4.05, 20.729], [1.659, 0.706, 23.007], [9.438, 0.708, 22.821], [9.398, 2.457, 24.776], [6.585, 9.458, 24.827], [1.656, 4.21, 23.002], [2.774, 9.455, 23.291], [4.143, 9.459, 24.764], [9.43, 0.88, 20.594], [2.489, 4.121, 17.165], [0.193, 0.706, 24.402], [9.437, 4.21, 22.822], [5.435, 7.707, 24.4], [7.986, 4.221, 19.238], [0.194, 4.207, 24.403], [8.542, 1.39, 18.87], [0.191, 7.705, 24.406], [3.232, 1.092, 19.029], [1.34, 5.952, 24.826], [8.371, 9.652, 20.806], [1.34, 2.46, 24.819], [3.797, 3.502, 13.071], [6.46, 1.991, 17.574], [6.774, 2.584, 19.607], [2.776, 5.958, 23.294], [8.026, 9.458, 23.304], [4.143, 2.458, 24.764], [9.436, 4.365, 20.646], [6.584, 2.457, 24.823], [1.276, 2.38, 17.743], [5.246, 2.445, 20.972], [8.028, 2.457, 23.302], [6.811, 5.948, 19.546], [2.775, 2.459, 23.289], [6.182, 0.508, 19.897], [8.181, 2.499, 21.174], [9.438, 7.704, 22.821], [8.588, 3.284, 16.323], [8.426, 7.857, 16.657], [7.003, 9.237, 19.415], [4.185, 7.706, 22.811], [2.201, 9.85, 17.066], [4.066, 9.007, 12.864], [2.455, 3.889, 19.259], [7.77, 9.716, 17.421], [0.735, 9.929, 16.078], [3.036, 0.86, 13.263], [3.952, 9.665, 17.309], [3.202, 2.686, 15.648], [9.921, 7.473, 18.442], [0.864, 6.667, 19.049], [7.437, 0.949, 14.841], [2.769, 2.263, 21.153], [9.851, 4.418, 16.793], [7.328, 7.461, 18.336], [5.8, 3.307, 15.412], [5.105, 6.398, 17.022], [10.13, 0.654, 16.44], [2.906, 2.487, 13.88], [10.267, 4.648, 18.41], [0.821, 7.924, 12.818], [6.033, 7.797, 20.509], [8.079, 5.852, 21.137], [8.966, 5.824, 16.21], [1.829, 6.013, 17.678], [1.089, 10.021, 14.385], [1.647, 1.965, 19.427], [4.986, 2.337, 16.539], [4.6, 9.351, 18.908], [0.706, 0.408, 19.727]]}, "structure_after_r2SCAN": {"cell_angstrom": [10.5, 10.5, 30.0], "elements": "O O O O Si Si O Si Si Si Si O O Si O O O O Si O O O Si O O O Si Si O Si Si Si Si O O O O Si O O O Si O Si O O O O Si O O O O O O Si Si O Si O O O O O Si O O O O Si O O Hf O O O O O O O O O O O O O O Hf O Hf O Hf O O Hf O O O O O Hf Hf O Hf O O O O O Hf O Hf Hf Hf O Hf O Hf O Hf O O O O O O Hf Hf Hf O Hf O O O Hf Hf Hf O O O O Hf Hf O O O O O V O V O O W O O V O O V O V O O O O O O O W V O O", "tags": "11100110101111110100100100100100010101110111101110000011010011101010010111211112112221122211221212112121222222211222121212121112221211212112111211111111111111111111111111111", "positions_angstrom": [[1.39, 3.761, 11.0], [5.636, 6.8, 13.064], [0.735, 5.255, 13.081], [1.158, 9.436, 7.25], [10.282, 9.322, 8.056], [6.948, 6.085, 12.422], [1.899, 0.916, 9.556], [3.871, 9.848, 6.564], [0.611, 3.781, 12.44], [7.702, 5.45, 6.516], [3.445, 0.418, 9.354], [4.38, 7.163, 10.797], [1.293, 6.31, 10.732], [8.22, 8.554, 13.183], [7.003, 9.501, 12.729], [9.562, 3.406, 12.306], [6.388, 6.367, 6.317], [1.19, 10.291, 11.772], [8.786, 3.986, 8.909], [4.925, 8.612, 6.394], [10.212, 4.666, 9.243], [4.45, 1.598, 8.886], [5.206, 7.167, 7.077], [7.816, 1.492, 12.178], [5.641, 7.363, 8.642], [8.546, 9.056, 5.476], [4.295, 7.365, 12.4], [4.771, 2.083, 7.373], [7.656, 3.997, 5.781], [1.18, 4.93, 9.867], [1.164, 9.407, 5.638], [3.706, 4.853, 7.973], [9.131, 0.048, 5.879], [4.79, 4.967, 9.188], [3.899, 6.18, 7.037], [8.111, 3.298, 10.203], [9.299, 10.493, 7.509], [8.83, 2.361, 11.318], [10.393, 8.192, 16.112], [4.425, 8.019, 16.362], [9.624, 7.906, 7.596], [0.551, 9.396, 12.93], [3.027, 6.481, 12.857], [6.982, 0.561, 13.202], [4.012, -0.075, 10.778], [0.422, 7.996, 5.23], [9.965, 1.447, 10.588], [6.617, 5.818, 10.841], [5.406, 6.315, 9.869], [3.931, 3.467, 7.141], [6.352, 2.299, 7.24], [4.395, 0.877, 6.329], [0.125, 0.099, 5.173], [2.744, 9.601, 5.38], [3.874, 5.228, 16.143], [0.618, 0.344, 10.371], [9.46, 7.758, 5.96], [9.468, 9.516, 12.797], [7.792, 2.586, 6.587], [8.871, 6.288, 5.74], [8.191, 7.142, 12.406], [5.429, 0.861, 12.898], [7.27, 4.867, 13.44], [8.246, 1.367, 5.597], [4.2, -0.052, 12.379], [8.867, 2.793, 7.798], [1.211, 2.664, 13.438], [2.251, 5.004, 8.671], [7.91, 5.144, 8.121], [1.501, 6.471, 12.344], [3.472, 9.816, 8.152], [0.002, 9.536, 9.624], [8.103, 0.838, 16.66], [0.327, 5.509, 20.451], [1.23, 9.184, 24.703], [8.21, 8.332, 14.758], [5.471, 4.246, 19.766], [0.116, 2.442, 20.388], [0.752, 4.012, 15.825], [6.472, 5.686, 24.706], [4.592, 0.277, 16.341], [6.221, 4.858, 17.335], [1.544, 7.434, 22.886], [9.287, 9.189, 24.654], [9.284, 5.693, 24.661], [6.506, 6.546, 15.709], [3.18, 5.691, 21.015], [5.325, 0.436, 24.275], [4.074, 3.943, 22.693], [7.916, 5.689, 23.184], [1.92, 7.639, 19.491], [3.884, 7.471, 20.404], [4.074, 0.436, 22.688], [6.8, 3.938, 22.89], [7.124, 4.6, 15.396], [6.799, 0.437, 22.89], [3.214, 9.224, 21.093], [4.03, 5.696, 24.651], [4.543, 6.398, 18.514], [4.279, 2.995, 17.68], [5.328, 3.938, 24.278], [4.216, 0.414, 20.569], [6.798, 7.438, 22.893], [3.79, 3.793, 20.614], [1.547, 0.436, 22.886], [9.326, 0.438, 22.7], [9.286, 2.187, 24.655], [6.473, 9.188, 24.706], [1.545, 3.94, 22.881], [2.662, 9.185, 23.17], [4.031, 9.189, 24.643], [9.348, 0.608, 20.486], [2.448, 3.898, 17.073], [0.082, 0.436, 24.281], [9.326, 3.94, 22.701], [5.324, 7.437, 24.279], [7.907, 3.947, 19.115], [0.082, 3.937, 24.282], [8.45, 1.136, 18.78], [0.08, 7.435, 24.284], [3.13, 0.83, 18.912], [1.228, 5.682, 24.704], [8.264, 9.398, 20.692], [1.229, 2.19, 24.697], [3.785, 3.367, 13.004], [6.41, 1.75, 17.461], [6.688, 2.323, 19.491], [2.665, 5.688, 23.173], [7.914, 9.188, 23.182], [4.032, 2.188, 24.642], [9.346, 4.095, 20.538], [6.473, 2.187, 24.702], [1.21, 2.138, 17.607], [5.156, 2.196, 20.84], [7.916, 2.187, 23.181], [6.743, 5.68, 19.421], [2.664, 2.189, 23.168], [6.061, 0.235, 19.763], [8.084, 2.227, 21.057], [9.327, 7.434, 22.7], [8.56, 3.023, 16.203], [8.333, 7.606, 16.545], [6.906, 8.974, 19.301], [4.074, 7.436, 22.69], [2.16, 9.502, 17.0], [4.104, 8.906, 12.842], [2.367, 3.632, 19.145], [7.684, 9.464, 17.347], [0.678, 9.629, 16.038], [3.049, 0.722, 13.225], [3.915, 9.381, 17.147], [3.174, 2.502, 15.563], [9.82, 7.238, 18.329], [0.765, 6.424, 18.94], [7.451, 0.739, 14.75], [2.673, 1.996, 21.033], [9.811, 4.174, 16.654], [7.218, 7.2, 18.203], [5.768, 3.036, 15.297], [5.054, 6.148, 16.887], [10.078, 0.326, 16.487], [2.885, 2.348, 13.802], [10.18, 4.402, 18.274], [0.879, 7.85, 12.824], [5.926, 7.524, 20.381], [7.991, 5.579, 21.019], [8.921, 5.579, 16.079], [1.752, 5.767, 17.583], [1.07, 9.934, 14.379], [1.551, 1.704, 19.294], [4.932, 2.097, 16.44], [4.502, 9.065, 18.74], [0.601, 0.148, 19.575]]}, "run_times": ["melt and quench of 2 cells with the learned potential PET-MAD, 64 runs (173 atoms): 3,516 to 6,441 s each on 4 vCPUs (AMD EPYC).", "r²SCAN relaxation, 128 runs (173 atoms): 107 to 1,546 s each on 16 vCPUs (AMD EPYC, Intel Xeon).", "HSE06 single point, 4 runs (173 atoms): 647 to 3,188 s each on 16 vCPUs (AMD EPYC, Intel Xeon)."]}